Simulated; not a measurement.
{"formula": "Sc8Al", "space_group": "I4/mmm", "property": "altermagnetism and spin splitting", "method": {"name": "r²SCAN", "program": "dft", "known_error": "Its classing of a given order agreed with a second analysis for all 137 antiferromagnets in our tests, so it is as sure as the calculated order and structure."}, "notes": ["The remaining notes are on the crystal's structure and ground state.", "r²SCAN can give a metal moments that are too large, or that the real one lacks, and can choose the wrong order."], "caution": "The crystal's structure or ground state is in some doubt; see the notes after the results.", "values": {"is_altermagnet": false, "largest_spin_moment_within_a_sphere_μB": 0.4, "best_other_order_less_best_altermagnet_meV_per_magnetic_atom": -24}, "structure": {"cell": {"a": 9.778, "c": 4.48}, "sites": [["Sc", "8h", 0.3423, 0.3423, 0], ["Sc", "8i", 0.3267, 0, 0], ["Al", "2a", 0, 0, 0]], "relaxed_in": "r²SCAN", "starting_structure": "a calculated one from the Alexandria database"}, "ground_state": {"method": "r²SCAN", "program": "dft", "energy_above_hull_meV_per_atom": 79, "magnetic_order": "antiferromagnetic", "kind_of_order_is_decided_in_this_method": false}, "notes_on_the_results": {"notes": ["In the calculated order, spins are parallel out to 3.18 Å, and opposed in all of the Sc2–Sc2 pairs at 3.28 Å and in all of the Sc1–Sc2 pairs at 3.35 Å. An element's sites are numbered as they come in the structure. The real crystal's pattern can be another.", "It isn't an altermagnet, since a translation takes one spin's atoms to the other's, which makes the two spins' bands the same at every k-point. Of the orders that were searched, the best altermagnet lies 24 meV per Sc higher. That compares the best order of each sort on the structure and k-points of the search's rougher runs, and so leaves out what each gains by relaxing.", "The remaining notes are on the crystal's structure and ground state.", "The magnetic order is undecided, since the lowest states are too close to rank with confidence."]}}